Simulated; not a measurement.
{"property": "XPS core-level shifts at a defect", "host": "bulk 2H-MoS₂", "formula": "MoS2", "space_group": "P6_3/mmc", "defect": "Re on a site of Mo next to Se on a site of S", "symbol": "Re_Mo–Se_S(-1)", "charge": -1, "series": ["Core-level shifts of Re in bulk 2H-MoS₂", "Core-level shifts of Se in bulk 2H-MoS₂", "Core-level shifts of the host's atoms around a guest on a site of Mo next to Se on a site of S in bulk 2H-MoS₂"], "method": "Every value is calculated by DFT, and not measured, in the plane-wave PAW program VASP 6.6.1. The cell has 120 sites, on the measured lattice (Physical Review B 65, 0921051, 2002), with one mean-value k-point, a cutoff of 320 eV and the PAW files Mo_sv, Re_pv, S_GW and Se_GW. The start is the lowest state of this charge in an earlier search of many sites, shapes and spins, in r²SCAN and HSE06. Its relaxation is in the meta-GGA r²SCAN, as a closed shell. That state's bonds, charges and core levels are used to choose at most three atoms, within 5.5 Å of the defect. On that structure, r²SCAN, the screened hybrid HSE06 and the GGA PBEsol give each one's binding energy as the difference of two total energies (ΔSCF), without and with a whole core hole. Its electron leaves the cell, the valence electrons relax, and the atoms and the other core electrons are held. The hole has no spin, and there is no spin–orbit coupling. Such an energy holds a constant of the PAW file, so only its shift is given, from a reference in the same supercell. Our own code aligns each cell with the perfect one by its far atoms' core levels, and takes out the potential of a charged defect's images, as Kumagai and Oba's point charges (Phys. Rev. B 89, 195205) in the crystal's calculated static permittivity. Bader charges are from critic2, with the smooth valence density summed in the whole density's basins, so they can differ from all-electron ones. The warm-ups start from neutral atoms' density, which in a charged cell draws a harmless warning from VASP's mixer (BRMIX).", "definitions": "A positive shift is to a higher binding energy. It's that between two peaks of one sample, with one Fermi level, in the limit of few defects. A defect that moves the Fermi level also moves all the peaks together, which isn't counted. A charged defect's own potential is counted, with no screening by free carriers or by a nearby defect of the other sign. The initial-state part is from the Kohn–Sham core level in the ground state, and the screening part is the rest, which is negative where the electrons screen the hole better than at the reference. The final state is the one that an SCF with a closed shell reached, and there are no satellites, widths or intensities. Few atoms lie beside a dilute defect, so a shift doesn't show that its peak could be seen. A small v is a vacancy.", "lab_check": "This method missed its lab check, whose mark was a mean miss of 25%. On 36 shifts of a host's atom with one or two known bonds changed, r²SCAN's mean miss was 0.63 eV, or 56% of the measured shifts' mean size (59% in HSE06 and 52% in PBEsol). Of the 34 that were measured at 0.3 eV or more, it gave 33 the right sign and 1 almost no shift, but it gave the smaller shift of Si–H in silicon the wrong sign. All are lines of O, C, Si, Ge or As, so no metal's line was checked, and none was measured at a lone defect in a bulk crystal. They are of the same bond at a surface, at an interface or in a film, where its strain, screening and charge differ. Our shift was too large in 13 of the 14 where our defect was charged (mostly O–H), and too small in 15 of the 22 where it was neutral. On 6 shifts between two forms of a guest, mostly in heavily doped or implanted samples, r²SCAN's mean miss was 2.55 eV (89%), with every sign right. Most of that miss is from two shifts in SiO₂ between forms of opposite charge, which it made about 2.5 times too large.", "known_error": "In our tests in r²SCAN, a cell about twice as large moved 35 shifts at 16 charged defects by a mean 0.02 eV (1.5% of their mean size) and at most 0.08, and 12 shifts at 6 neutral ones by a mean 0.04 eV (6%) and at most 0.15, at a deep defect in silicon. A cutoff of 600 eV with harder PAW files for the light elements moved 20 shifts by a mean 0.01 eV (0.7%). Like atoms' core levels in the perfect cells differ by up to 0.04 eV, and mostly by under 0.01, so a shift of under 0.1 eV means little. Searching 61 defects again, with three times the random moves, found a lower state at 7 of their 183 stable charges (4%).", "notes": ["Re's PAW file holds its 5s shell frozen. It wasn't tested, but in our tests on gas molecules such files made Hf's, Ta's and Pt's 4f shifts 20, 16 and 3% larger than all-electron ΔSCF's in PySCF.", "In our test on one pair of gas molecules, the frozen core of this PAW file for Mo made the Mo 3d shift 7% larger than all-electron ΔSCF's in PySCF."], "lines": [{"line": "Re 4f", "atom": "Re1", "which": "the defect's own Re", "neighbours_in_r²SCAN": "5 S at 2.34 to 2.42 Å, 1 Se at 2.54 Å and 2 Mo at 2.95 to 2.99 Å", "Bader_charge_in_r²SCAN_e": 0.83, "against": "the line of Re_Mo(+1) in the same crystal", "shift_eV": {"r²SCAN": -1.74, "PBEsol": -1.62}, "no_value": {"HSE06": "With the core hole, the electrons didn't pass our tests of convergence."}, "agreement_between_methods": "The two methods agree on the sign. They span 0.12 eV, or 7% of their mean size.", "parts_in_r²SCAN_eV": {"initial_state": -1.66, "screening": -0.08}, "alignment_and_images_included_in_r²SCAN_eV": -0.49, "reference_sites_in_r²SCAN": [{"neighbours": "6 S at 2.38 Å", "Bader_charge_e": 0.92}]}, {"line": "Se 3d", "atom": "Se2", "which": "the defect's own Se", "neighbours_in_r²SCAN": "2 Mo at 2.52 to 2.56 Å, 1 Re at 2.54 Å and 7 S at 3.01 to 3.23 Å", "Bader_charge_in_r²SCAN_e": -0.38, "against": "the line of Se_S(0) in the same crystal", "shift_eV": {"r²SCAN": -0.45, "HSE06": -0.55, "PBEsol": -0.38}, "agreement_between_methods": "The three methods agree on the sign. They span 0.17 eV, or 37% of their mean size.", "parts_in_r²SCAN_eV": {"initial_state": -0.34, "screening": -0.11}, "alignment_and_images_included_in_r²SCAN_eV": -0.27, "reference_sites_in_r²SCAN": [{"neighbours": "3 Mo at 2.52 Å and 7 S at 3.19 to 3.23 Å", "Bader_charge_e": -0.41}]}, {"line": "Mo 3d", "atom": "Mo9", "which": "the Mo whose bonds the defect changes most, or one of several such, which is on or near a site of its own, 2.6 Å from the nearest part of the defect", "neighbours_in_r²SCAN": "5 S at 2.38 to 2.44 Å and 1 Se at 2.56 Å", "Bader_charge_in_r²SCAN_e": 1.19, "against": "the line of Mo in the perfect crystal", "shift_eV": {"r²SCAN": -0.84, "HSE06": -0.95, "PBEsol": -0.75}, "agreement_between_methods": "The three methods agree on the sign. They span 0.20 eV, or 24% of their mean size.", "parts_in_r²SCAN_eV": {"initial_state": -0.68, "screening": -0.16}, "alignment_and_images_included_in_r²SCAN_eV": -0.26, "reference_sites_in_r²SCAN": [{"neighbours": "6 S at 2.40 Å", "Bader_charge_e": 1.24}]}], "structure_in_r²SCAN": {"shape": "One Re lies on a 6-fold site of Mo, with 5 S at 2.34 to 2.42 Å, 1 Se at 2.54 Å and 2 Mo at 2.95 to 2.99 Å. One Se lies on a 3-fold site of S, with 2 Mo at 2.52 to 2.56 Å, 1 Re at 2.54 Å and 7 S at 3.01 to 3.23 Å. Those two atoms are 2.54 Å apart.", "largest_force_eV_per_Å": 0.02, "triplet_above_the_closed_shell_at_this_structure_and_k_point_eV": 0.18, "nearest_and_most_shifted_atoms": {"columns": "atom, x, y and z (Å from the defect's middle), Bader charge (e), and initial-state shift (eV; Mo 3d, Re 4f, S 2p and Se 3d) from its own site in the perfect crystal, or for one of the defect's own atoms from its reference", "rows": ["Re1 -0.886 0.370 -0.831 +0.83 -1.66", "Se2 0.887 -0.370 0.831 -0.38 -0.34", "S3 -2.323 -0.500 -2.463 -0.57 -0.22", "S4 -2.335 -0.498 0.793 -0.58 -0.21", "S5 0.881 -0.363 -2.291 -0.61 -0.36", "S6 -0.600 2.232 -2.342 -0.60 -0.39", "S7 -0.605 2.243 0.668 -0.61 -0.35", "Mo8 0.906 -2.267 -0.827 +1.23 -0.30", "Mo9 2.613 0.528 -0.828 +1.19 -0.68", "Mo10 -3.833 0.421 -0.840 +1.23 -0.32", "Mo11 -2.283 -2.270 -0.834 +1.23 -0.28", "Mo12 -2.214 3.185 -0.841 +1.27 -0.29", "S13 2.572 2.341 0.721 -0.64 -0.33", "S14 -0.676 -3.189 0.721 -0.64 -0.28", "S15 2.494 -3.169 0.721 -0.64 -0.24", "S16 4.115 -0.449 0.745 -0.64 -0.33", "Mo17 1.020 3.270 -0.835 +1.24 -0.60", "S18 2.563 2.330 -2.393 -0.64 -0.36", "S19 4.102 -0.450 -2.414 -0.64 -0.36", "Mo20 4.141 3.239 -0.841 +1.22 -0.48"]}, "references": {"Re_Mo(+1)": "One Re lies on a 6-fold site of Mo, with 6 S at 2.38 Å.", "Se_S(0)": "One Se lies on a 3-fold site of S, with 3 Mo at 2.52 Å and 7 S at 3.19 to 3.23 Å."}, "primitive_cell_Å": ["3.1690 0.0000 0.0000", "-1.5845 2.7444 0.0000", "0.0000 0.0000 12.3240"], "supercell_matrix": [[4, 0, 0], [0, -1, -1], [3, 5, 0]], "nearest_image_Å": 12.7}, "run_times": ["r²SCAN relaxation in VASP, with core levels and a triplet's single point, 3 runs (120 atoms): 391 to 781 s each on 16 vCPUs (AMD EPYC).", "r²SCAN relaxation of the perfect cell in VASP, with core levels (120 atoms): 196 s on 16 vCPUs (AMD EPYC).", "r²SCAN single point in VASP, and its Bader charges in critic2, 4 runs (120 atoms): 137 to 279 s each on 16 vCPUs (AMD EPYC, Intel Xeon).", "r²SCAN single points without a core hole and with each, in VASP, from a semilocal warm-up, 5 runs (120 atoms): 325 to 1,589 s each on 16 vCPUs (AMD EPYC, Intel Xeon).", "HSE06 single point without a core hole, in VASP, from a semilocal warm-up, 4 runs (120 atoms): 892 to 10,075 s each on 16 vCPUs (AMD EPYC, Intel Xeon).", "HSE06 single point with a core hole, in VASP, from a semilocal warm-up, 7 runs (120 atoms): 765 to 17,575 s each on 16 vCPUs (AMD EPYC).", "PBEsol single points without a core hole and with each, in VASP, from a semilocal warm-up, 5 runs (120 atoms): 154 to 515 s each on 16 vCPUs (AMD EPYC, Intel Xeon).", "PBEsol single point without a core hole, in VASP, from a semilocal warm-up (120 atoms): 152 s on 16 vCPUs (AMD EPYC)."]}